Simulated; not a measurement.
{"formula": "InGa7Sb8", "space_group": "F-43m", "property": "surface energy and band edges", "of": {"face": "(1 0 0)", "termination": "half a plane of Ga, with 4 Sb at 1.51 Å beneath it as cut"}, "method": {"name": "r²SCAN+rVV10 on a slab, with HSE06 for the band edges that are marked so", "program": "dft", "known_error": "In our tests on ten faces, ionisation energies were on average 0.4 eV off in HSE06 and 0.8 in r²SCAN, and up to 1.1 and 1.7 too low (MgO), and seven faces' affinities 0.3 and 0.4 eV off on average, and up to 0.9 and 1.2; the surface energy is untested."}, "notes": ["The cut leaves half of one plane on each side, and a face that ends in a whole plane can have very different values.", "The cut breaks 10.5 Ga–Sb (2.64 to 2.67 Å) bonds per nm², for the two new faces together.", "The slab is bare and stoichiometric. A learned potential (PET-OMat) chose its cut and starting positions, from which r²SCAN+rVV10 relaxed it, with its middle held. A reconstruction may have been missed.", "The remaining notes are on the crystal's structure and ground state.", "With spin–orbit coupling a gap in r²SCAN+rVV10 is usually too narrow, so it needn't be nearer the real one than the gap without."], "caution": "Some of these results are doubtful; see the notes after them.", "values": {"surface_energy_J_per_m2": 0.81, "ionisation_energy_eV": 4.44, "electron_affinity_eV": 4.18, "ionisation_energy_hse06_eV": 4.56, "electron_affinity_hse06_eV": 3.94, "gap_at_face_eV": 0.26, "tensile_surface_stress_averaged_over_directions_N_per_m": 0.3, "outer_atoms_move_out_from_slab_middle_A": {"Ga": -1.32}}, "structure": {"cell": {"a": 12.317}, "sites": [["In", "4a", 0, 0, 0], ["Ga", "4b", 0.5, 0.5, 0.5], ["Ga", "24g", 0.0002, 0.25, 0.25], ["Sb", "16e", 0.375, 0.375, 0.375], ["Sb", "16e", 0.8707, 0.8707, 0.8707]], "relaxed_in": "r²SCAN+rVV10", "starting_structure": "an ordered model of a disordered alloy, made by putting other elements into a structure from the Materials Project or the Crystallography Open Database and relaxing it with the learned potential PET-OMat", "slab": {"atoms": 48, "thickness_A": 18.5, "surface_cell": {"a": 8.71, "b": 8.71, "gamma": 90.0}}}, "ground_state": {"method": "r²SCAN+rVV10", "program": "dft", "energy_above_hull_meV_per_atom": 10, "magnetic_order": "none"}, "notes_on_the_results": {"notes": ["Relaxing moves Ga atoms by up to 1.3 Å, so the values are of a face that has rearranged, and may no longer end as it was cut.", "The values leave out spin–orbit coupling, which takes the crystal's gap from 0.26 to 0.00 eV, and can move both band edges. If it inverts the bands, the real face may have states that cross the gap.", "The remaining notes are on the crystal's structure and ground state.", "In r²SCAN+rVV10, a gap as narrow as this crystal's is often half the real one, or less."]}, "run_times": {"this_property": ["The learned potential PET-OMat, first guess at the structure, which DFT may not use (16 atoms): 8 s on 4 vCPUs (AMD EPYC).", "The learned potential PET-OMat, screening and relaxations of candidate slabs, 4 runs (at most 128 atoms): from 40 s (1 face) to 3.6 min (7 faces) on 16 vCPUs, summing to 7.2 min.", "r²SCAN+rVV10 single point, 14 runs: from 18 s (32 atoms, 16 k-points, cell with vacuum) to 6.4 min (80 atoms, 28 k-points, cell with vacuum) on 16 vCPUs (AMD EPYC), summing to 27 min.", "r²SCAN+rVV10 single point, 5 runs: from 31 s (32 atoms, 4 k-points, cell with vacuum) to 57 s (16 atoms, 80 k-points) on 4 vCPUs (AMD EPYC), summing to 3.6 min.", "r²SCAN+rVV10 relaxation in a fixed cell, 4 runs (cell with vacuum): from 23 s (48 atoms, 9 k-points, 5 steps) to 2.2 min (80 atoms, 6 k-points, 6 steps) on 16 vCPUs (AMD EPYC), summing to 3.9 min.", "r²SCAN+rVV10 single point with band energies, 2 runs (cell with vacuum): 39 s (48 atoms, 16 k-points, bands at 11 k-points) and 3.8 min (80 atoms, 12 k-points, bands at 14 k-points) on 16 vCPUs (AMD EPYC).", "r²SCAN+rVV10 single point with band energies, 2 runs (16 atoms, bands at 1 k-point): 11 s (3×3×3 k-mesh) and 15 s (4×4×4 k-mesh) on 4 vCPUs (AMD EPYC).", "HSE06 single point (16 atoms, 3×3×3 k-mesh): 22 s on 16 vCPUs (AMD EPYC).", "HSE06 single point with band energies (16 atoms, 3×3×3 k-mesh, bands at 2 k-points): 44 s on 16 vCPUs (AMD EPYC).", "HSE06 single point (48 atoms, 4 k-points, cell with vacuum): 22 min on 32 vCPUs (AMD EPYC).", "HSE06 single point (32 atoms, 4 k-points, cell with vacuum): 12 min on 16 vCPUs (AMD EPYC).", "Together these used 27 vCPU-hours.", "These runs were for 5 cuts of its faces together."]}}